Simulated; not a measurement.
{"formula": "BaZn2SnSi", "space_group": "I4mm", "property": "orbital make-up of the electronic states", "method": {"name": "r²SCAN, with Löwdin's projections of the states", "program": "our DFT code", "known_error": "In our tests on 61 crystals, our DFT code and VASP agreed within 0.05 eV on a centre and 1 point on a share nine times in ten, but another choice of orbitals often changes a share by 10 to 60% of itself, and typically moves a centre by 0.1 eV, or by 0.3 for an early metal's d and 0.7 for a metal's p."}, "notes": ["Our DFT code projects the states on free atoms' orbitals, made orthogonal by Löwdin's method, and our own script averages over energy, so counts and shares are approximate.", "A shell's centre is the mean energy of the middle 80% of its filled states, over all its element's atoms, and its marks are the means around their 10% and 90% points. Its count includes its share of the bonds, so a formally empty shell has one too.", "In our tests against measurement (in arXiv:1505.05245 and arXiv:2007.11150), r²SCAN put the d states of Zn and Cd 1.6 to 3.2 eV too high.", "Energies are from the Fermi level, and states are counted down to −17 eV. A shell may have gaps between its marks, so its centre is a mean and needn't be a level. Weight in a distant band can pull a mark far out, and the centre too.", "Densities of states are of both spins, and are converged to about 5%, except beside narrow peaks and in dips. Those at the Fermi level are averaged over about 0.1 eV, so beside a steep edge they take in its tail.", "The rest of the states lies in shells that aren't named, such as most elements' outer s, or in no orbital, as between the atoms. Most metals' empty p shells aren't projected on, so their neighbours' counts and shares take in part of that weight.", "The empty d shell of Ba is projected on for the shares, and not for the counts.", "The d shell of Ba is wide enough to take in part of the neighbours' states, so its weight at the Fermi level can be too high.", "These states are calculated without spin–orbit coupling, which would split Ba 5p and Sn 5p."], "structure": {"cell": {"a": 4.642, "c": 10.723}, "sites": [["Ba", "2a", 0, 0, 0], ["Zn", "4b", 0, 0.5, 0.2384], ["Sn", "2a", 0, 0, 0.3761], ["Si", "2a", 0, 0, 0.6268]], "relaxed_in": "r²SCAN", "starting_structure": "a calculated one from the Open Quantum Materials Database"}, "values": {"filled_shells": {"Ba 5p": {"electrons_per_atom": 6.0, "centre_eV": -13.88, "lower_mark_eV": -14.0, "upper_mark_eV": -13.0}, "Zn 3d": {"electrons_per_atom": 10.0, "centre_eV": -7.7, "lower_mark_eV": -8.0, "upper_mark_eV": -7.4}, "Sn 5s": {"electrons_per_atom": 1.6, "centre_eV": -7.74, "lower_mark_eV": -9.7, "upper_mark_eV": -3.3}, "Sn 5p": {"electrons_per_atom": 3.8, "centre_eV": -2.75, "lower_mark_eV": -6.9, "upper_mark_eV": -0.8}, "Si 3p": {"electrons_per_atom": 3.8, "centre_eV": -2.95, "lower_mark_eV": -6.5, "upper_mark_eV": -1.0}}, "states_at_the_fermi_level_per_eV_per_atom": 0.18, "mean_states_per_eV_per_atom_in_ranges_from_the_fermi_level": {"−1.5 to 0 eV": 0.33, "−0.3 to 0 eV": 0.21, "0 to 0.3 eV": 0.15, "0 to 1.5 eV": 0.34}, "shares_at_the_fermi_level_percent": {"Sn 5p": 28, "Si 3p": 23, "Ba 5d": 17, "Zn 3d": 1, "Sn 5s": 1, "the rest": 30}, "states_at_the_fermi_level_per_eV_per_atom_of_its_element": {"Ba 5d": 0.16, "Zn 3d": 0.007, "Sn 5s": 0.012, "Sn 5p": 0.25, "Si 3p": 0.21}}, "ground_state": {"method": "r²SCAN", "program": "our DFT code", "energy_above_hull_meV_per_atom": 36, "magnetic_order": "none"}, "notes_on_the_results": {"notes": ["Within 1.5 eV of the Fermi level the density of states, per eV and atom and averaged over about 0.1 eV, is highest (0.49) at +0.85 eV. Within 1.5 eV of the Fermi level it is lowest (0.15) at +0.15 eV."]}, "run_times": {"this_property": ["Our DFT code, r²SCAN single point with density of states, 2 runs (5 atoms, 8×8×8 k-mesh, 16×16×16 k-mesh for the density of states): 51 to 53 s each on 4 vCPUs (AMD EPYC).", "Of these, the runs added for the analysis of the shells (methods run: r²SCAN) used 3.4 vCPU-minutes.", "Of these, the runs added for the analysis of the Fermi level (methods run: r²SCAN) used 3.5 vCPU-minutes.", "A calculation may also rest on runs that weren't added for it."]}}